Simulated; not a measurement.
{"material": "Zr₅Ge₃ on Ga₂AsP(001)", "family": "metallic compounds on III–V and II–VI semiconductors", "design": {"semiconductor": "Ga2AsP", "face": "(001)", "contact": "Zr5Ge3"}, "name": "Zr₅Ge₃ on Ga₂AsP(001)", "semiconductor": "Ga2AsP", "semiconductor_face": "(001)", "contact": "Zr5Ge3", "contact_structure": "Mn₅Si₃ type", "contact_space_group": "P6_3/mcm", "spin": "none, so any magnetic order is left out", "terminating_element": null, "segregated_element": null, "method": "Periodic cells of alternating semiconductor and contact, each with two interfaces and its own orientation of the contact, which takes the strain. The learned potential PET-MAD chose each cell's endings and arrangement. Our DFT code then relaxed all but the semiconductor's middle in r²SCAN (PAW, 480 eV). A barrier joins r²SCAN's Fermi level to the bulk's HSE06 band edges through the electrostatic potential in that middle, with spin–orbit coupling in the valence edge. It and the interface energy are means of the cell's two interfaces. The interface energy is against the bulk semiconductor and the strained contact, whose strain energy is the learned potential's, at the chemical potentials given, which are in the middle of any range that is left free, and against the pure element for any added atoms. That with no reservoir has each cell at the potentials that favour it least, of those that the two crystals allow with the difference between the two mixed elements held as given. A relaxation has settled once its forces are under 0.12 eV/Å and the next step promises under 0.03 eV, or once they are under 0.35 eV/Å and two steps have gained under 0.03 eV.", "check_against_measurements": {"summary": "This method failed its comparison with measurements on such contacts. Against 47 published barriers of cleanly laid contacts on III–V crystals, nearly all pure metals and two on an antimony-covered face, it was 0.30 eV off (root mean square), and 0.19 eV too low on average. The difference between two contacts on one crystal was 0.22 eV off, which is worse than the 0.17 eV of predicting none, though the difference between two semiconductors under one metal did beat that. These compounds, the ordered alloys and interface energies are unchecked. So these values are this method's, and aren't known to be a real contact's.", "properties": {}}, "notes": ["arsenic's chemical potential is against its layers as r²SCAN relaxed them, which lie much further apart than in grey arsenic", "every interface is clean and at 0 K; the search lets the outer 3 to 4 Å of each crystal mix, which for a reactive metal can take up most or all of the contact, as that may be only 11 Å thick", "the search is short and can miss the lowest arrangement, and the barriers have no image lowering or band bending", "the k-mesh is shifted to leave out the zone's centre, so states at a band's very edge aren't sampled; a negative barrier means that the Fermi level lies in the band, and its size is rough", "VASP supplied the band edges' small steps from the k-mesh to the true extrema, and the spin–orbit shift", "the two mixed elements' chemical potentials differ as the energies of formation of GaAs and GaP do, or as nearly as the contact allows", "Ga₂AsP is an ordered crystal, which stands for the alloy with equal parts"], "caution": "Some of these results are doubtful; see the notes after them.", "electron_barrier_eV": 0.95, "hole_barrier_eV": 0.86, "hse06_band_gap_eV": 1.81, "interface_energy_J_per_m2": 0.24, "interface_energy_with_no_reservoir_J_per_m2": 1.3, "values_are": "means over the cells", "cells_without_a_result": 0, "barrier_standard_error_eV": 0.16, "barrier_standard_error_is": "from the difference between a cell's two interfaces", "chemical_potentials_against_the_elements_eV": {"Ga": -0.44, "As": -0.44, "P": -0.59, "Zr": -0.71, "Ge": -1.18}, "cells": [{"contact_face": "(10-10)", "contact_strains_percent": [3.2, -1.0], "area_angstrom2": 92.7, "formula": "As30Ga54Ge16P32Zr37", "electron_barrier_eV": 0.89, "hole_barrier_eV": 0.92, "interface_energy_J_per_m2": 0.28, "rough_electron_barriers_at_the_semiconductors_upper_and_lower_faces_from_the_field_in_its_middle_eV": [1.01, 0.76], "k_mesh": [6, 2, 1], "largest_force_eV_per_angstrom": 0.029, "relaxation_settled": true, "thickest_mixed_layer_angstrom": 2.4, "contact_atoms": 53, "contact_atoms_over_3.6_angstrom_from_the_semiconductors": 24, "structure_from_the_learned_potential": {"lattice_angstrom": [[3.93, 3.931, 0.0], [-11.791, 11.792, 0.0], [-1.875, 2.638, 38.426]], "species": ["Zr", "Zr", "Ge", "Zr", "Zr", "Ge", "Ge", "Ge", "Zr", "Zr", "Zr", "Zr", "Zr", "P", "Zr", "Zr", "Zr", "P", "P", "P", "P", "P", "P", "Ga", "Ga", "Zr", "Ga", "Ga", "Ga", "Ga", "As", "As", "As", "As", "As", "As", "Ga", "Ga", "Ga", "Ga", "Ga", "Ga", "P", "P", "P", "P", "P", "P", "Ga", "Ga", "Ga", "Ga", "Ga", "Ga", "As", "As", "As", "As", "As", "As", "Ga", "Ga", "Ga", "Ga", "Ga", "Ga", "P", "P", "P", "P", "P", "P", "Ga", "Ga", "Ga", "Ga", "Ga", "Ga", "As", "As", "As", "As", "As", "As", "Ga", "Ga", "Ga", "Ga", "Ga", "Ga", "P", "P", "P", "P", "P", "P", "Ga", "Ga", "Ga", "Ga", "Ga", "Ga", "As", "As", "As", "As", "As", "As", "Ga", "Ga", "Ga", "Ga", "Ga", "Ga", "P", "P", "P", "P", "P", "P", "Ga", "Ga", "Ga", "Ga", "Ga", "Ga", "As", "As", "P", "As", "As", "Zr", "Zr", "Zr", "Zr", "As", "As", "Zr", "Zr", "Zr", "Zr", "Ge", "Ge", "Ge", "Ge", "Zr", "Zr", "Zr", "Zr", "Zr", "Zr", "Zr", "Zr", "Ge", "Ge", "Ge", "Ge", "Ge", "Ge", "Ge", "Ge", "Zr", "Zr", "Zr", "Zr", "Zr", "Zr", "Zr", "Zr"], "cartesian_positions_angstrom": [[-4.723, 9.444, -16.343], [-9.818, 10.357, -16.245], [-5.966, 6.755, -16.237], [-3.93, 4.66, -16.156], [1.122, 3.317, -16.145], [-2.639, 7.336, -16.18], [-0.125, 0.631, -16.115], [-8.616, 13.026, -16.117], [-1.732, 2.172, -14.437], [-7.474, 8.317, -14.398], [-1.228, 5.762, -14.372], [-7.086, 11.627, -14.188], [-4.324, 7.229, -13.928], [-5.087, 9.891, -13.915], [-2.337, 9.158, -13.884], [-8.314, 14.657, -13.793], [-10.317, 12.685, -13.694], [-9.507, 10.018, -13.699], [0.448, 3.732, -13.668], [-3.447, 4.147, -13.635], [-1.054, 0.99, -12.301], [-2.252, 7.02, -12.296], [-6.312, 7.193, -12.158], [-4.94, 12.27, -11.661], [-8.287, 12.112, -11.583], [-6.079, 9.699, -11.563], [-0.274, 7.86, -11.341], [0.843, 3.96, -11.292], [-10.935, 11.95, -10.969], [-4.115, 7.611, -10.97], [-8.094, 10.032, -9.885], [0.123, 5.89, -9.924], [-4.0, 9.838, -9.837], [-7.805, 13.853, -9.812], [0.215, 2.139, -9.716], [-4.026, 5.675, -9.631], [-1.885, 2.052, -8.378], [-1.883, 5.812, -8.394], [-5.965, 9.773, -8.346], [-9.693, 13.886, -8.238], [-5.982, 13.761, -8.246], [-2.06, 9.74, -8.231], [-5.906, 11.75, -6.986], [-9.804, 11.833, -6.96], [-1.994, 7.764, -6.976], [-5.948, 7.829, -6.981], [2.005, 4.041, -6.948], [-1.945, 3.939, -6.962], [-7.861, 7.862, -5.61], [-7.861, 11.792, -5.61], [-3.93, 3.931, -5.61], [-3.93, 7.862, -5.61], [0.0, 0.0, -5.61], [0.0, 3.931, -5.61], [-7.861, 9.827, -4.171], [-7.861, 13.758, -4.171], [-3.93, 5.896, -4.171], [-3.93, 9.827, -4.171], [0.0, 1.965, -4.171], [0.0, 5.896, -4.171], [-5.896, 13.758, -2.731], [-9.826, 13.758, -2.731], [-1.965, 9.827, -2.731], [-5.896, 9.827, -2.731], [1.965, 5.896, -2.731], [-1.965, 5.896, -2.731], [-5.896, 11.792, -1.39], [-9.826, 11.792, -1.39], [-1.965, 7.862, -1.39], [-5.896, 7.862, -1.39], [1.965, 3.931, -1.39], [-1.965, 3.931, -1.39], [-7.861, 7.862, -0.048], [-7.861, 11.792, -0.048], [-3.93, 3.931, -0.048], [-3.93, 7.862, -0.048], [0.0, 0.0, -0.048], [0.0, 3.931, -0.048], [-7.861, 9.827, 1.39], [-7.861, 13.758, 1.39], [-3.93, 5.896, 1.39], [-3.93, 9.827, 1.39], [0.0, 1.965, 1.39], [0.0, 5.896, 1.39], [-5.896, 13.758, 2.83], [-9.826, 13.758, 2.83], [-1.965, 9.827, 2.83], [-5.896, 9.827, 2.83], [1.965, 5.896, 2.83], [-1.965, 5.896, 2.83], [-5.896, 11.792, 4.172], [-9.826, 11.792, 4.172], [-1.965, 7.862, 4.172], [-5.896, 7.862, 4.172], [1.965, 3.931, 4.172], [-1.965, 3.931, 4.172], [-7.861, 7.862, 5.513], [-7.861, 11.792, 5.513], [-3.93, 3.931, 5.513], [-3.93, 7.862, 5.513], [0.0, 0.0, 5.513], [0.0, 3.931, 5.513], [-7.862, 9.818, 7.015], [-7.793, 13.742, 6.989], [-3.941, 5.899, 6.944], [-3.951, 9.818, 6.987], [0.002, 1.96, 6.928], [-0.038, 5.917, 6.873], [-9.8, 13.712, 8.344], [-1.947, 5.876, 8.329], [-2.026, 2.013, 8.276], [-1.965, 9.768, 8.383], [-5.903, 9.849, 8.472], [-9.792, 9.836, 8.547], [1.842, 3.959, 9.508], [-1.866, 7.787, 9.726], [-5.803, 7.789, 9.76], [-1.92, 3.966, 9.662], [-9.874, 11.85, 9.87], [-5.99, 11.753, 9.933], [-0.235, 0.538, 10.79], [-3.905, 11.746, 10.934], [-3.77, 7.672, 11.069], [0.08, 3.437, 11.034], [-3.813, 4.029, 11.062], [-8.248, 12.417, 11.626], [-8.057, 9.755, 12.506], [-3.957, 9.568, 12.592], [-3.896, 5.846, 12.586], [-9.179, 14.698, 12.649], [1.129, 6.516, 12.847], [-1.275, 5.305, 13.005], [-6.003, 11.472, 13.089], [-0.201, 1.796, 13.256], [-6.042, 7.696, 13.351], [-0.365, 3.777, 15.018], [-4.161, 11.578, 15.103], [-3.14, 4.165, 15.17], [-8.684, 10.233, 15.151], [-3.602, 8.976, 15.293], [2.298, 3.116, 15.244], [-1.783, 6.812, 15.342], [-7.409, 12.836, 15.204], [-10.75, 12.228, 15.291], [-4.905, 6.372, 15.442], [-5.964, 11.29, 17.045], [-0.113, 5.409, 17.129], [-6.375, 7.905, 17.139], [-0.583, 1.912, 17.017], [-1.323, 8.561, 17.664], [-7.14, 14.49, 17.522], [-3.27, 6.579, 17.695], [-9.121, 12.552, 17.543], [-4.036, 9.397, 18.03], [1.845, 3.495, 17.984], [-8.31, 9.793, 17.94], [-2.496, 3.797, 17.993], [-5.362, 6.781, 19.623], [0.515, 0.87, 19.492], [-7.012, 12.406, 19.452], [-1.161, 6.433, 19.624], [-4.21, 11.59, 19.872], [1.636, 5.583, 19.942], [-6.169, 9.622, 19.899], [-0.335, 3.626, 19.906], [-9.368, 10.856, 20.424], [-3.519, 4.845, 20.57], [-2.999, 8.353, 20.589], [-8.911, 14.221, 20.491]]}, "structure_relaxed_in_r2scan": {"lattice_angstrom": [[3.93, 3.931, 0.0], [-11.791, 11.792, 0.0], [-1.792, 2.566, 38.381]], "species": ["Zr", "Zr", "Ge", "Zr", "Zr", "Ge", "Ge", "Ge", "Zr", "Zr", "Zr", "Zr", "Zr", "P", "Zr", "Zr", "Zr", "P", "P", "P", "P", "P", "P", "Ga", "Ga", "Zr", "Ga", "Ga", "Ga", "Ga", "As", "As", "As", "As", "As", "As", "Ga", "Ga", "Ga", "Ga", "Ga", "Ga", "P", "P", "P", "P", "P", "P", "Ga", "Ga", "Ga", "Ga", "Ga", "Ga", "As", "As", "As", "As", "As", "As", "Ga", "Ga", "Ga", "Ga", "Ga", "Ga", "P", "P", "P", "P", "P", "P", "Ga", "Ga", "Ga", "Ga", "Ga", "Ga", "As", "As", "As", "As", "As", "As", "Ga", "Ga", "Ga", "Ga", "Ga", "Ga", "P", "P", "P", "P", "P", "P", "Ga", "Ga", "Ga", "Ga", "Ga", "Ga", "As", "As", "As", "As", "As", "As", "Ga", "Ga", "Ga", "Ga", "Ga", "Ga", "P", "P", "P", "P", "P", "P", "Ga", "Ga", "Ga", "Ga", "Ga", "Ga", "As", "As", "P", "As", "As", "Zr", "Zr", "Zr", "Zr", "As", "As", "Zr", "Zr", "Zr", "Zr", "Ge", "Ge", "Ge", "Ge", "Zr", "Zr", "Zr", "Zr", "Zr", "Zr", "Zr", "Zr", "Ge", "Ge", "Ge", "Ge", "Ge", "Ge", "Ge", "Ge", "Zr", "Zr", "Zr", "Zr", "Zr", "Zr", "Zr", "Zr"], "cartesian_positions_angstrom": [[-4.8, 9.448, -16.306], [-9.853, 10.347, -16.193], [-6.02, 6.73, -16.181], [-3.975, 4.63, -16.117], [1.056, 3.312, -16.08], [-2.707, 7.328, -16.148], [-0.198, 0.629, -16.052], [-8.66, 13.018, -16.054], [-1.818, 2.168, -14.349], [-7.554, 8.294, -14.323], [-1.243, 5.679, -14.374], [-7.186, 11.552, -14.125], [-4.365, 7.242, -13.852], [-5.167, 9.872, -13.899], [-2.348, 9.154, -13.809], [-8.349, 14.628, -13.714], [-10.345, 12.656, -13.669], [-9.594, 9.998, -13.663], [0.386, 3.69, -13.628], [-3.533, 4.108, -13.63], [-1.064, 0.997, -12.238], [-2.264, 6.912, -12.314], [-6.352, 7.209, -12.089], [-5.002, 12.357, -11.742], [-8.268, 12.082, -11.532], [-6.088, 9.754, -11.521], [-0.309, 7.837, -11.34], [0.822, 3.957, -11.294], [-10.95, 11.971, -10.919], [-4.146, 7.629, -10.962], [-8.071, 10.007, -9.824], [0.108, 5.883, -9.892], [-4.0, 9.852, -9.825], [-7.829, 13.858, -9.794], [0.194, 2.155, -9.667], [-4.016, 5.68, -9.631], [-1.903, 2.038, -8.358], [-1.894, 5.82, -8.375], [-5.969, 9.772, -8.328], [-9.705, 13.88, -8.213], [-5.992, 13.75, -8.24], [-2.06, 9.742, -8.241], [-5.904, 11.751, -6.964], [-9.811, 11.825, -6.946], [-1.988, 7.774, -6.965], [-5.934, 7.822, -6.966], [2.001, 4.038, -6.923], [-1.947, 3.937, -6.954], [-7.861, 7.862, -5.61], [-7.861, 11.792, -5.61], [-3.93, 3.931, -5.61], [-3.93, 7.862, -5.61], [0.0, 0.0, -5.61], [0.0, 3.931, -5.61], [-7.861, 9.827, -4.171], [-7.861, 13.758, -4.171], [-3.93, 5.896, -4.171], [-3.93, 9.827, -4.171], [0.0, 1.965, -4.171], [0.0, 5.896, -4.171], [-5.896, 13.758, -2.731], [-9.826, 13.758, -2.731], [-1.965, 9.827, -2.731], [-5.896, 9.827, -2.731], [1.965, 5.896, -2.731], [-1.965, 5.896, -2.731], [-5.896, 11.792, -1.39], [-9.826, 11.792, -1.39], [-1.965, 7.862, -1.39], [-5.896, 7.862, -1.39], [1.965, 3.931, -1.39], [-1.965, 3.931, -1.39], [-7.861, 7.862, -0.048], [-7.861, 11.792, -0.048], [-3.93, 3.931, -0.048], [-3.93, 7.862, -0.048], [0.0, 0.0, -0.048], [0.0, 3.931, -0.048], [-7.861, 9.827, 1.39], [-7.861, 13.758, 1.39], [-3.93, 5.896, 1.39], [-3.93, 9.827, 1.39], [0.0, 1.965, 1.39], [0.0, 5.896, 1.39], [-5.896, 13.758, 2.83], [-9.826, 13.758, 2.83], [-1.965, 9.827, 2.83], [-5.896, 9.827, 2.83], [1.965, 5.896, 2.83], [-1.965, 5.896, 2.83], [-5.896, 11.792, 4.172], [-9.826, 11.792, 4.172], [-1.965, 7.862, 4.172], [-5.896, 7.862, 4.172], [1.965, 3.931, 4.172], [-1.965, 3.931, 4.172], [-7.861, 7.862, 5.513], [-7.861, 11.792, 5.513], [-3.93, 3.931, 5.513], [-3.93, 7.862, 5.513], [0.0, 0.0, 5.513], [0.0, 3.931, 5.513], [-7.875, 9.825, 6.992], [-7.812, 13.751, 6.977], [-3.92, 5.906, 6.94], [-3.954, 9.822, 6.973], [-0.013, 1.962, 6.931], [-0.018, 5.916, 6.879], [-9.82, 13.742, 8.346], [-1.928, 5.879, 8.342], [-2.024, 2.017, 8.317], [-1.956, 9.794, 8.361], [-5.92, 9.859, 8.453], [-9.804, 9.836, 8.521], [1.833, 3.963, 9.561], [-1.85, 7.825, 9.69], [-5.852, 7.815, 9.733], [-1.898, 3.971, 9.687], [-9.873, 11.849, 9.821], [-5.986, 11.772, 9.906], [-0.216, 0.484, 10.837], [-3.914, 11.767, 10.981], [-3.794, 7.722, 10.963], [0.08, 3.422, 11.097], [-3.816, 4.061, 11.066], [-8.169, 12.296, 11.478], [-8.014, 9.776, 12.553], [-4.011, 9.51, 12.611], [-3.847, 5.942, 12.458], [-9.028, 14.556, 12.692], [1.091, 6.448, 12.815], [-1.33, 5.23, 13.08], [-5.974, 11.467, 13.078], [-0.183, 1.761, 13.278], [-5.968, 7.518, 13.343], [-0.275, 3.706, 15.028], [-4.124, 11.529, 15.048], [-2.98, 3.78, 15.264], [-8.653, 10.175, 15.178], [-3.646, 8.911, 15.276], [2.337, 3.034, 15.252], [-1.79, 6.718, 15.38], [-7.389, 12.753, 15.258], [-10.741, 12.181, 15.328], [-4.876, 6.168, 15.461], [-5.907, 11.176, 16.994], [-0.074, 5.343, 17.127], [-6.361, 7.833, 17.078], [-0.602, 1.854, 17.017], [-1.308, 8.459, 17.7], [-7.128, 14.43, 17.527], [-3.254, 6.482, 17.709], [-9.108, 12.477, 17.54], [-4.033, 9.31, 18.04], [1.877, 3.404, 18.06], [-8.291, 9.718, 17.97], [-2.468, 3.694, 18.087], [-5.365, 6.716, 19.597], [0.512, 0.801, 19.49], [-6.963, 12.295, 19.414], [-1.128, 6.324, 19.634], [-4.182, 11.5, 19.877], [1.659, 5.498, 19.987], [-6.152, 9.533, 19.904], [-0.316, 3.548, 19.963], [-9.365, 10.77, 20.436], [-3.535, 4.808, 20.605], [-2.966, 8.242, 20.592], [-8.846, 14.115, 20.528]]}}, {"contact_face": "(10-10)", "contact_strains_percent": [5.0, -2.7], "area_angstrom2": 92.7, "formula": "As30Ga54Ge16P30Zr42", "electron_barrier_eV": 1.01, "hole_barrier_eV": 0.8, "interface_energy_J_per_m2": 0.21, "rough_electron_barriers_at_the_semiconductors_upper_and_lower_faces_from_the_field_in_its_middle_eV": [1.3, 0.72], "k_mesh": [4, 2, 1], "largest_force_eV_per_angstrom": 0.103, "relaxation_settled": true, "thickest_mixed_layer_angstrom": 2.2, "contact_atoms": 58, "contact_atoms_over_3.6_angstrom_from_the_semiconductors": 32, "structure_from_the_learned_potential": {"lattice_angstrom": [[0.0, 7.861, 0.0], [-11.791, 0.0, 0.0], [-1.58, 2.839, 39.344]], "species": ["Zr", "Zr", "Zr", "Ge", "Zr", "Ge", "Ge", "Ge", "Zr", "Zr", "Zr", "Zr", "Zr", "Zr", "P", "P", "Zr", "P", "Zr", "P", "P", "P", "Zr", "Zr", "Ga", "Ga", "Ga", "Ga", "Ga", "Ga", "As", "As", "As", "As", "As", "As", "Ga", "Ga", "Ga", "Ga", "Ga", "Ga", "P", "P", "P", "P", "P", "P", "Ga", "Ga", "Ga", "Ga", "Ga", "Ga", "As", "As", "As", "As", "As", "As", "Ga", "Ga", "Ga", "Ga", "Ga", "Ga", "P", "P", "P", "P", "P", "P", "Ga", "Ga", "Ga", "Ga", "Ga", "Ga", "As", "As", "As", "As", "As", "As", "Ga", "Ga", "Ga", "Ga", "Ga", "Ga", "P", "P", "P", "P", "P", "P", "Ga", "Ga", "Ga", "Ga", "Ga", "Ga", "As", "As", "As", "As", "As", "As", "Ga", "Ga", "Ga", "Ga", "Ga", "Ga", "P", "P", "P", "P", "P", "P", "Ga", "Ga", "Ga", "Ga", "Ga", "Ga", "As", "As", "As", "As", "As", "As", "Zr", "Zr", "Zr", "Zr", "Zr", "Zr", "Zr", "Zr", "Ge", "Ge", "Ge", "Zr", "Ge", "Zr", "Zr", "Zr", "Zr", "Zr", "Zr", "Zr", "Zr", "Zr", "Zr", "Zr", "Ge", "Ge", "Ge", "Ge", "Ge", "Ge", "Ge", "Ge", "Zr", "Zr", "Zr", "Zr", "Zr", "Zr", "Zr", "Zr"], "cartesian_positions_angstrom": [[-5.694, 7.767, -16.346], [-2.53, 3.846, -16.299], [-8.577, 3.812, -16.25], [-5.634, 2.688, -16.237], [-11.491, 7.691, -16.19], [-2.505, 1.0, -16.202], [-11.378, 2.679, -16.121], [-8.561, 1.011, -16.106], [-5.882, 4.912, -14.735], [-3.056, 6.664, -14.651], [-11.327, 4.79, -14.317], [-8.484, 6.881, -14.217], [-4.069, 1.909, -13.971], [-1.067, 1.868, -13.804], [-5.697, 7.376, -13.835], [-2.202, 4.328, -13.828], [-7.034, 1.885, -13.767], [-8.501, 4.321, -13.669], [-9.94, 1.873, -13.68], [-11.207, 7.294, -13.584], [-2.622, 0.272, -12.517], [-5.468, 3.588, -12.5], [-1.676, 5.869, -11.812], [-6.06, 5.968, -11.698], [-11.29, 3.733, -11.52], [-8.426, 0.139, -11.476], [-3.383, 3.67, -11.271], [-8.762, 3.743, -11.212], [-10.95, 0.094, -11.13], [-4.459, 0.243, -11.008], [-3.891, 5.84, -9.88], [-8.0, 5.885, -9.888], [-11.67, 5.825, -9.842], [-0.033, 1.982, -9.819], [-7.855, 1.92, -9.823], [-3.926, 2.04, -9.534], [-9.834, 1.962, -8.383], [-5.944, 5.882, -8.344], [-1.907, 5.891, -8.319], [-5.963, 2.016, -8.274], [-1.91, 1.929, -8.262], [-9.818, 5.887, -8.22], [-9.828, 7.884, -6.973], [-9.82, 3.895, -6.968], [-5.904, 7.86, -6.996], [-5.918, 3.964, -6.951], [-1.951, 7.829, -6.955], [-1.952, 3.927, -6.97], [-7.861, 7.862, -5.61], [-7.861, 3.931, -5.61], [-3.93, 7.862, -5.61], [-3.93, 3.931, -5.61], [0.0, 0.0, -5.61], [0.0, 3.931, -5.61], [-7.861, 1.965, -4.171], [-7.861, 5.896, -4.171], [-3.93, 1.965, -4.171], [-3.93, 5.896, -4.171], [-11.791, 1.965, -4.171], [-11.791, 5.896, -4.171], [-9.826, 1.965, -2.731], [-9.826, 5.896, -2.731], [-5.896, 1.965, -2.731], [-5.896, 5.896, -2.731], [-1.965, 1.965, -2.731], [-1.965, 5.896, -2.731], [-9.826, 7.862, -1.39], [-9.826, 3.931, -1.39], [-5.896, 7.862, -1.39], [-5.896, 3.931, -1.39], [-1.965, 7.862, -1.39], [-1.965, 3.931, -1.39], [-7.861, 7.862, -0.048], [-7.861, 3.931, -0.048], [-3.93, 7.862, -0.048], [-3.93, 3.931, -0.048], [0.0, 0.0, -0.048], [0.0, 3.931, -0.048], [-7.861, 1.965, 1.39], [-7.861, 5.896, 1.39], [-3.93, 1.965, 1.39], [-3.93, 5.896, 1.39], [-11.791, 1.965, 1.39], [-11.791, 5.896, 1.39], [-9.826, 1.965, 2.83], [-9.826, 5.896, 2.83], [-5.896, 1.965, 2.83], [-5.896, 5.896, 2.83], [-1.965, 1.965, 2.83], [-1.965, 5.896, 2.83], [-9.826, 7.862, 4.172], [-9.826, 3.931, 4.172], [-5.896, 7.862, 4.172], [-5.896, 3.931, 4.172], [-1.965, 7.862, 4.172], [-1.965, 3.931, 4.172], [-7.861, 7.862, 5.513], [-7.861, 3.931, 5.513], [-3.93, 7.862, 5.513], [-3.93, 3.931, 5.513], [0.0, 0.0, 5.513], [0.0, 3.931, 5.513], [-7.805, 1.985, 6.94], [-7.859, 5.893, 6.924], [-3.944, 1.94, 6.968], [-3.847, 5.886, 6.964], [-11.889, 1.987, 6.964], [-11.809, 5.878, 6.954], [-9.833, 2.204, 8.234], [-5.861, 5.917, 8.291], [-9.834, 5.878, 8.353], [-5.857, 1.884, 8.465], [-1.899, 5.79, 8.51], [-2.066, 1.878, 8.509], [-9.881, 0.176, 9.357], [-5.771, 3.995, 9.646], [-5.934, 7.719, 9.843], [-2.059, 7.731, 9.89], [-9.997, 3.998, 9.828], [-2.004, 3.804, 9.951], [-7.852, 3.843, 10.601], [-11.698, 0.329, 10.848], [-8.118, 0.059, 10.899], [-3.969, 4.553, 11.133], [-4.041, 7.247, 11.374], [-0.567, 2.745, 11.666], [-7.207, 2.105, 12.098], [-10.048, 6.823, 12.217], [-3.881, 3.12, 13.342], [-6.847, 6.198, 13.421], [-1.256, 6.208, 13.515], [-10.127, 3.114, 13.56], [-11.568, 0.78, 13.704], [-2.65, 0.748, 13.71], [-5.572, 0.785, 13.729], [-8.632, 0.65, 13.883], [-4.063, 5.756, 13.934], [-7.358, 3.702, 14.295], [-1.222, 3.674, 14.335], [-10.3, 5.58, 14.531], [-4.13, 7.73, 16.0], [-7.07, 1.597, 16.048], [-1.244, 1.578, 16.08], [-4.279, 2.81, 16.087], [-10.19, 7.741, 16.139], [-7.01, 6.552, 16.135], [-1.303, 6.608, 16.208], [-10.141, 2.686, 16.242], [-4.187, 5.686, 17.847], [-10.094, 5.668, 17.933], [-1.252, 3.663, 17.89], [-7.139, 3.669, 17.844], [-5.651, 0.74, 18.367], [-11.582, 0.753, 18.481], [-2.724, 0.744, 18.403], [-8.611, 0.728, 18.403], [-4.179, 3.156, 18.822], [-10.088, 3.123, 18.92], [-1.224, 6.196, 18.894], [-7.129, 6.192, 18.84], [-4.184, 7.078, 20.332], [-10.073, 7.083, 20.393], [-1.259, 2.262, 20.417], [-7.125, 2.275, 20.316], [-2.708, 4.679, 20.817], [-8.641, 4.664, 20.798], [-5.667, 4.684, 20.803], [-11.572, 4.665, 20.851], [-4.198, 1.762, 21.312], [-10.086, 1.734, 21.45], [-1.236, 7.587, 21.402], [-7.092, 7.609, 21.316]]}, "structure_relaxed_in_r2scan": {"lattice_angstrom": [[0.0, 7.861, 0.0], [-11.791, 0.0, 0.0], [-1.409, 2.456, 39.268]], "species": ["Zr", "Zr", "Zr", "Ge", "Zr", "Ge", "Ge", "Ge", "Zr", "Zr", "Zr", "Zr", "Zr", "Zr", "P", "P", "Zr", "P", "Zr", "P", "P", "P", "Zr", "Zr", "Ga", "Ga", "Ga", "Ga", "Ga", "Ga", "As", "As", "As", "As", "As", "As", "Ga", "Ga", "Ga", "Ga", "Ga", "Ga", "P", "P", "P", "P", "P", "P", "Ga", "Ga", "Ga", "Ga", "Ga", "Ga", "As", "As", "As", "As", "As", "As", "Ga", "Ga", "Ga", "Ga", "Ga", "Ga", "P", "P", "P", "P", "P", "P", "Ga", "Ga", "Ga", "Ga", "Ga", "Ga", "As", "As", "As", "As", "As", "As", "Ga", "Ga", "Ga", "Ga", "Ga", "Ga", "P", "P", "P", "P", "P", "P", "Ga", "Ga", "Ga", "Ga", "Ga", "Ga", "As", "As", "As", "As", "As", "As", "Ga", "Ga", "Ga", "Ga", "Ga", "Ga", "P", "P", "P", "P", "P", "P", "Ga", "Ga", "Ga", "Ga", "Ga", "Ga", "As", "As", "As", "As", "As", "As", "Zr", "Zr", "Zr", "Zr", "Zr", "Zr", "Zr", "Zr", "Ge", "Ge", "Ge", "Zr", "Ge", "Zr", "Zr", "Zr", "Zr", "Zr", "Zr", "Zr", "Zr", "Zr", "Zr", "Zr", "Ge", "Ge", "Ge", "Ge", "Ge", "Ge", "Ge", "Ge", "Zr", "Zr", "Zr", "Zr", "Zr", "Zr", "Zr", "Zr"], "cartesian_positions_angstrom": [[-5.817, 8.159, -16.355], [-2.752, 4.225, -16.288], [-8.688, 4.24, -16.319], [-5.68, 3.116, -16.265], [-11.675, 8.128, -16.201], [-2.772, 1.362, -16.243], [-11.531, 3.134, -16.18], [-8.712, 1.407, -16.156], [-6.087, 5.336, -14.699], [-3.261, 7.013, -14.657], [-11.423, 5.233, -14.304], [-8.596, 7.362, -14.055], [-4.24, 2.269, -13.907], [-1.274, 2.244, -13.955], [-5.865, 7.822, -13.83], [-2.367, 4.681, -13.79], [-7.185, 2.398, -13.897], [-8.732, 4.838, -13.852], [-10.072, 2.462, -13.699], [-11.307, 7.829, -13.593], [-2.637, 0.56, -12.558], [-5.756, 3.939, -12.423], [-1.828, 6.163, -11.756], [-6.128, 6.394, -11.693], [-11.335, 3.888, -11.548], [-8.46, 0.037, -11.23], [-3.59, 3.907, -11.334], [-8.528, 3.534, -11.356], [-10.93, 0.103, -11.158], [-4.409, 0.519, -11.014], [-3.913, 6.056, -9.86], [-7.979, 5.644, -9.859], [-11.699, 5.846, -9.873], [0.015, 2.042, -9.869], [-7.86, 1.854, -9.69], [-3.918, 2.276, -9.508], [-9.857, 1.989, -8.329], [-5.993, 5.83, -8.351], [-1.897, 5.91, -8.32], [-5.935, 1.985, -8.229], [-1.87, 1.969, -8.308], [-9.811, 5.891, -8.255], [-9.841, 7.876, -6.968], [-9.836, 3.92, -6.942], [-5.897, 7.818, -6.987], [-5.91, 3.939, -6.925], [-1.95, 7.865, -6.974], [-1.943, 3.938, -6.965], [-7.861, 7.862, -5.61], [-7.861, 3.931, -5.61], [-3.93, 7.862, -5.61], [-3.93, 3.931, -5.61], [0.0, 0.0, -5.61], [0.0, 3.931, -5.61], [-7.861, 1.965, -4.171], [-7.861, 5.896, -4.171], [-3.93, 1.965, -4.171], [-3.93, 5.896, -4.171], [-11.791, 1.965, -4.171], [-11.791, 5.896, -4.171], [-9.826, 1.965, -2.731], [-9.826, 5.896, -2.731], [-5.896, 1.965, -2.731], [-5.896, 5.896, -2.731], [-1.965, 1.965, -2.731], [-1.965, 5.896, -2.731], [-9.826, 7.862, -1.39], [-9.826, 3.931, -1.39], [-5.896, 7.862, -1.39], [-5.896, 3.931, -1.39], [-1.965, 7.862, -1.39], [-1.965, 3.931, -1.39], [-7.861, 7.862, -0.048], [-7.861, 3.931, -0.048], [-3.93, 7.862, -0.048], [-3.93, 3.931, -0.048], [0.0, 0.0, -0.048], [0.0, 3.931, -0.048], [-7.861, 1.965, 1.39], [-7.861, 5.896, 1.39], [-3.93, 1.965, 1.39], [-3.93, 5.896, 1.39], [-11.791, 1.965, 1.39], [-11.791, 5.896, 1.39], [-9.826, 1.965, 2.83], [-9.826, 5.896, 2.83], [-5.896, 1.965, 2.83], [-5.896, 5.896, 2.83], [-1.965, 1.965, 2.83], [-1.965, 5.896, 2.83], [-9.826, 7.862, 4.172], [-9.826, 3.931, 4.172], [-5.896, 7.862, 4.172], [-5.896, 3.931, 4.172], [-1.965, 7.862, 4.172], [-1.965, 3.931, 4.172], [-7.861, 7.862, 5.513], [-7.861, 3.931, 5.513], [-3.93, 7.862, 5.513], [-3.93, 3.931, 5.513], [0.0, 0.0, 5.513], [0.0, 3.931, 5.513], [-7.785, 1.99, 6.938], [-7.888, 5.88, 6.933], [-3.948, 1.953, 6.966], [-3.861, 5.888, 6.958], [-11.864, 1.991, 6.968], [-11.808, 5.88, 6.944], [-9.798, 2.19, 8.248], [-5.878, 5.906, 8.292], [-9.865, 5.814, 8.386], [-5.857, 1.948, 8.493], [-1.905, 5.816, 8.496], [-2.056, 1.91, 8.496], [-9.835, 0.129, 9.318], [-5.855, 4.032, 9.715], [-5.883, 7.743, 9.788], [-2.027, 7.768, 9.865], [-9.973, 3.932, 9.906], [-1.972, 3.847, 9.901], [-7.86, 4.138, 10.99], [-11.663, 0.413, 10.782], [-8.044, 0.058, 10.82], [-3.947, 4.56, 11.074], [-4.008, 7.256, 11.342], [-0.187, 2.962, 11.402], [-7.12, 2.066, 11.995], [-10.032, 6.828, 12.16], [-3.774, 3.152, 13.279], [-6.705, 6.252, 13.329], [-1.201, 6.23, 13.402], [-10.031, 3.128, 13.479], [-11.495, 0.802, 13.622], [-2.591, 0.745, 13.614], [-5.517, 0.822, 13.687], [-8.556, 0.632, 13.768], [-3.976, 5.774, 13.866], [-7.272, 3.736, 14.141], [-1.049, 3.701, 14.201], [-10.184, 5.574, 14.467], [-4.075, 7.748, 15.944], [-7.072, 1.652, 15.966], [-1.21, 1.633, 15.993], [-4.226, 2.804, 15.979], [-10.121, 7.751, 16.054], [-7.154, 6.592, 16.015], [-1.22, 6.668, 16.09], [-10.044, 2.692, 16.13], [-4.17, 5.718, 17.768], [-10.105, 5.694, 17.853], [-1.22, 3.684, 17.807], [-7.117, 3.695, 17.772], [-5.63, 0.759, 18.266], [-11.551, 0.78, 18.371], [-2.693, 0.775, 18.314], [-8.585, 0.776, 18.314], [-4.169, 3.184, 18.717], [-10.07, 3.158, 18.813], [-1.234, 6.221, 18.786], [-7.141, 6.223, 18.735], [-4.146, 7.104, 20.252], [-10.045, 7.122, 20.27], [-1.22, 2.294, 20.324], [-7.091, 2.295, 20.234], [-2.694, 4.69, 20.751], [-8.616, 4.681, 20.72], [-5.65, 4.718, 20.662], [-11.551, 4.696, 20.735], [-4.143, 1.783, 21.177], [-10.096, 1.771, 21.33], [-1.265, 7.618, 21.262], [-7.035, 7.626, 21.195]]}}], "notes_on_the_results": {"notes": ["in cells 1 and 2 the two interfaces together are rich in the semiconductor's anions, as the search could choose among a face's endings and add atoms; a real contact with fewer to draw on could have another barrier", "in all of its cells the two crystals have mixed, so the interface isn't abrupt: the barrier there is that of the mixed layer found, and not of the contact's own crystal and face, and the interface energy includes the heat of that reaction, as far as this thin cell and short search let it go", "the search could add or remove atoms at the chemical potentials given, as if from a reservoir, and the interface energy includes what that gained; had the two crystals been their only source, with pure elements left over or the alloy's proportions shifted, the same cells would give 1.30 J/m², or less if those elements reacted in turn", "along (001) this ordered alloy is a stack of pure planes, and the search tried only three of each face's four endings, so which parent compound's layer meets the contact, and a surplus of up to a plane, may come from that limit or from only a slight preference"]}, "run_times": ["structure search with the learned potential PET-MAD, 2 runs (169 to 172 atoms): 963 to 981 s each on 16 vCPUs (AMD EPYC).", "r²SCAN relaxation in our DFT code, 2 runs (169 to 172 atoms): 782 to 2,874 s each on 16 vCPUs (AMD EPYC, Intel Xeon).", "r²SCAN single point in our DFT code (169 atoms): 773 s on 60 vCPUs (Intel Xeon).", "r²SCAN single point in our DFT code (172 atoms): 127 s on 60 vCPUs (Intel Xeon)."]}